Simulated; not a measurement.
{"formula": "BaEuPBr", "space_group": "R3m", "property": "electric field gradients and quadrupole couplings", "method": {"name": "r²SCAN+rVV10", "program": "dft", "known_error": "In our tests on 74 crystals, none a known magnet or with a U, 83 quadrupole couplings lay typically 10% from the measured ones, but small ones can be far off, and in four salts with nearly degenerate d orbitals Fe's Mössbauer splittings were mostly 1.6 to 3 times too large."}, "notes": ["The gradients are for atoms at rest. Vzz is the tensor's principal value of largest size. A coupling is the size of eQVzz/h, for the isotope's tabulated quadrupole moment Q (Stone, IAEA, INDC(NDS)-0833, 2021).", "Spin–orbit coupling is left out, which can move the gradients at and beside Eu. In our tests it moved some heavy elements' by next to nothing, and Bi's in Bi₂Se₃ by over half.", "We haven't compared a gradient at Eu with measurement, so the known error doesn't cover it.", "The gradients are those of the magnetic state, whose order, uneven filling of the orbitals or slight distortion can give a site a gradient or an asymmetry that the structure's symmetry forbids. Where it makes a site's atoms differ, the largest is given. An NQR line leaves out the hyperfine field of that order, which would split it.", "The remaining notes are on the crystal's structure and ground state.", "r²SCAN can make the volume of a compound of divalent Eu 5% too small."], "caution": "Some of these results are doubtful; see the notes after them.", "structure": {"cell": {"a": 4.468, "c": 22.509}, "sites": [["Ba", "3a", 0, 0, 0], ["Eu", "3a", 0, 0, 0.477], ["P", "3a", 0, 0, 0.746], ["Br", "3a", 0, 0, 0.2324]], "relaxed_in": "r²SCAN+rVV10", "starting_structure": "a calculated one from the Open Quantum Materials Database"}, "values": {"sites": {"Ba": {"Vzz_1e21_V_per_m2": 0.52, "asymmetry": 0.0, "isotope": "137Ba", "quadrupole_coupling_size_MHz": 2.99, "highest_NQR_line_MHz": 1.5}, "Eu": {"Vzz_1e21_V_per_m2": 8.52, "asymmetry": 0.0, "isotope": "151Eu", "quadrupole_coupling_size_MHz": 186, "highest_NQR_line_MHz": 55.8}, "P": {"Vzz_1e21_V_per_m2": 1.21, "asymmetry": 0.0}, "Br": {"Vzz_1e21_V_per_m2": -1.91, "asymmetry": 0.0, "Vzz_axis": "along c", "isotope": "79Br", "quadrupole_coupling_size_MHz": 14.3, "highest_NQR_line_MHz": 7.13}}}, "ground_state": {"method": "r²SCAN+rVV10", "program": "dft", "energy_above_hull_meV_per_atom": 23, "magnetic_order": "ferromagnetic", "kind_of_order_is_decided_in_this_method": false}, "notes_on_the_results": {"notes": ["By Löwdin's projections, Br's p orbital along the axis of Vzz holds 1.78 electrons, and the two across it 1.79 each on average. These counts move charge from anions to cations, so they compare only between sites with like neighbours, and to about 0.03 electron. In our tests an imbalance of under 0.2 electron followed the gradient poorly.", "At Ba, Eu and P, a coarser mesh of k-points may change the gradient by up to a quarter, or by 0.04 × 10²¹ V/m² where it is small.", "The remaining notes are on the crystal's structure and ground state.", "The magnetic order is undecided, since the lowest states are too close to rank with confidence.", "r²SCAN puts europium's filled 4f states too high, which often closes a gap, and then makes its magnetic order unreliable. In that functional the crystal's electrons nearly fill whole bands, so the real one may well be a semiconductor.", "r²SCAN+rVV10 can choose the wrong magnetic order in a metal."]}, "run_times": {"this_property": ["r²SCAN+rVV10 single point with electric field gradients, 2 runs (4 atoms, spin-polarised): 71 s (2,916 k-points) and 2.9 min (8,788 k-points) on 16 vCPUs (Intel Xeon).", "r²SCAN+rVV10 single point (4 atoms, 2,048 k-points, spin-polarised): 69 s on 16 vCPUs (Intel Xeon).", "Together these used 83 vCPU-minutes."]}}